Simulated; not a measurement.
{"material": "amorphous SiO₂/largely crystalline HfO₂ with an oxide layer of Be, at 10.9×10¹⁴ cations/cm²", "family": "thinner and thicker dipole layers between amorphous silica and largely crystalline hafnia", "design": {"dopant": "Be", "codopant": null, "share": 50, "cations": 12}, "added_cations_1e14_per_cm2": {"Be": 10.88}, "method": "Learned potentials made this structure. NEP89 quenched the two films, and PET-MAD relaxed them, and then, with every mass set to 25 u, melted the middle of the stack at 5000 K, held it at 3200 K for 4.5 ps, cooled it to 1400 K in 9 ps and then to 100 K, and relaxed it. r²SCAN at 500 eV (PAW, Γ point, dipole correction) then relaxed it for up to 12 steps, towards 0.12 eV/Å. Atoms tagged 0 stayed where the potentials put them, and those tagged 2 moved as one body. The undoped stacks' and crystalline oxides' values were calculated beforehand in the DFT code, with the same PAW files. A threshold shift is the vacuum step of a blank, which is the same stack with a layer of HfO₂, less this stack's. The blank's layer has as many cations as this one. What HSE06 adds to the blank is taken from a blank with eight. No cell was tested for whether bonds still join the silica to the hafnia.", "check_against_measurements": "At this dose the method failed its check. With La, Al and Y, mean shifts from the blank were 0.37 V off, where predicting no shift gives 0.29, though the three came out in the measured order. From the stack with no layer, which wasn't the check's zero, they were 0.20 V off. The measured values were interpolated or scaled from other doses, and the other elements and quantities are unchecked at this one. No measured shift was compared for Be.", "limits": "There is no silicon channel, gate metal or fixed charge, and the layer was put at the interface by hand. The potentials have no explicit long-range electrostatics. PET-MAD's energies favour large dipoles more than r²SCAN's do, so it probably exaggerates differences between layers. The slab's free faces can set its gap. The melt's height is fixed by an assumed volume for each oxide, which the added thickness mostly repeats.", "note": "This is one small glass. Its step scatters from glass to glass by 0.6 to 1.2 V, depending on the layer, so only the mean of many is a prediction. A state's shares are as the DFT code divides it among the atoms, and another division would give other shares.", "zero_of_the_shifts": "The blank only adds HfO₂ to HfO₂, which should shift nothing, yet its vacuum step lies 0.41 ± 0.05 V from that of the stack with no layer, for an unknown cause. So the zero of these shifts is unsure by about that much, and those from the blank were mostly more negative than the measured ones. This layer's mean shift is negative from the blank and positive from the stack with no layer, so the calculation doesn't show which way it moves a threshold.", "threshold_shift_of_all_cells_V": {"mean": -0.054, "standard_error": 0.084, "cells": 128, "mean_from_the_stack_with_no_layer": 0.356}, "r2SCAN": {"vacuum_step_hafnia_less_silica_eV": -0.826, "slab_gap_eV": 4.368, "highest_filled_state_shares": {"Si": 0.0, "O": 0.96, "Hf": 0.04, "Be": 0.0}, "lowest_empty_state_shares": {"Si": 0.0, "O": 0.4, "Hf": 0.59, "Be": 0.0}, "threshold_shift_V": -1.103, "largest_force_left_eV_per_angstrom": 0.02, "dopants": {"Be": {"effective_coordination_number": 3.25, "oxygen_bond_angstrom": 1.587, "share_of_its_oxygens_on_Si": 0.56, "share_of_its_oxygens_on_Hf": 0.62}}, "Si_O_Si_bridges": 39, "oxygens_on_one_Si": 18, "O_O_bonds": 0}, "structure_from_the_learned_potentials": {"cell_angstrom": [10.5, 10.5, 28.0], "elements": "Si Si O O Si O O Si O Si Si Si O O O O Si Si O O O O Si O O O O O Si O Si O O O O O Si O Si O Si O O O O O O O O O Si O Si Si Si Si O Si O O O O O Si Si O O O O O O Si O Hf O Hf O O O O O O O O O Hf O Hf Hf O O O O O O Hf Hf O Hf Hf O O O O O O Hf Hf O Hf Hf Hf O O Hf O Hf O O Hf O Hf O O Hf Hf O Hf O O O O O O Hf O O O O Hf O Hf O O Be O Be Be Be O O O O Be Be O Be Be Be O Be Be O Be O O O O", "tags": "011000010001101000101101010110100101011010111000000101110001111011010101222121111121211212211212111121122221112122212222222212112221112211221111111111111111111111111111", "positions_angstrom": [[4.136, 7.156, 6.324], [8.161, 1.404, 14.444], [7.347, 3.058, 11.033], [8.192, 3.64, 8.642], [0.783, 10.255, 5.976], [3.46, 0.611, 9.008], [5.888, 6.121, 8.543], [6.917, 6.906, 13.028], [10.328, 5.417, 7.921], [1.398, 2.364, 6.47], [1.23, 7.497, 5.895], [8.394, 9.054, 14.391], [9.692, 2.047, 14.412], [1.045, 3.868, 6.046], [4.685, 2.475, 10.314], [9.166, 0.664, 8.841], [3.33, 0.616, 7.401], [4.938, 7.411, 8.94], [7.74, 5.89, 13.999], [4.761, 0.127, 6.862], [5.022, 10.392, 13.989], [9.573, 9.37, 13.399], [5.347, 4.935, 7.521], [3.054, 0.623, 11.509], [4.253, 4.158, 8.43], [8.285, 10.46, 15.382], [7.31, 9.97, 7.077], [1.379, 6.581, 9.87], [1.616, 10.388, 11.503], [4.71, 5.647, 6.205], [8.561, 3.616, 10.194], [0.608, 2.029, 7.851], [0.932, 1.259, 5.341], [0.837, 0.491, 10.208], [3.703, 7.352, 7.883], [3.904, 4.717, 11.181], [5.804, 9.42, 7.145], [5.534, 0.308, 11.252], [9.112, 6.618, 10.973], [8.168, 1.87, 6.696], [10.495, 1.452, 9.239], [9.794, 10.191, 6.572], [7.142, 2.343, 15.153], [7.459, 0.738, 13.104], [2.523, 6.331, 12.286], [0.265, 6.257, 5.452], [1.03, 7.616, 7.525], [5.348, 8.243, 6.077], [2.071, 10.156, 6.994], [5.714, 8.797, 8.649], [7.937, 3.423, 7.069], [10.051, 2.742, 10.214], [8.584, 0.428, 7.319], [4.218, 0.878, 10.44], [3.662, 3.783, 9.88], [1.419, 7.149, 11.413], [6.418, 3.913, 6.892], [10.377, 4.962, 6.359], [2.784, 7.264, 5.467], [4.472, 7.289, 10.456], [1.685, 8.774, 11.463], [9.109, 5.017, 10.731], [7.684, 7.04, 11.588], [0.256, 6.779, 8.69], [5.82, 0.693, 12.881], [10.383, 6.93, 11.946], [2.973, 2.084, 6.771], [9.441, 7.315, 9.506], [0.846, 8.879, 5.125], [2.137, 3.325, 9.791], [8.918, 4.305, 6.114], [1.25, 5.263, 15.997], [3.512, 0.406, 22.811], [10.132, 7.404, 21.348], [5.998, 2.155, 21.047], [8.565, 3.455, 18.072], [5.996, 5.654, 21.055], [5.266, 7.309, 19.14], [2.486, 6.023, 15.219], [6.539, 3.881, 17.146], [3.957, 7.95, 14.841], [4.554, 9.705, 16.641], [0.747, 9.152, 21.055], [7.117, 3.888, 19.435], [0.744, 5.655, 21.061], [4.729, 6.047, 15.283], [10.07, 1.95, 17.126], [2.219, 2.155, 22.439], [5.806, 2.403, 18.638], [8.761, 3.903, 22.816], [8.721, 2.16, 20.852], [9.031, 4.117, 16.212], [10.156, 0.26, 19.187], [3.474, 2.161, 20.855], [5.407, 2.317, 12.809], [10.132, 3.904, 21.344], [0.906, 1.975, 18.708], [4.278, 5.705, 17.24], [1.429, 2.407, 13.832], [8.876, 0.011, 17.536], [5.997, 9.153, 21.052], [8.883, 7.984, 15.508], [7.655, 1.598, 18.127], [3.473, 9.152, 20.859], [3.51, 3.904, 22.814], [8.719, 5.653, 20.859], [2.218, 5.653, 22.444], [5.494, 9.193, 18.347], [5.015, 2.038, 16.8], [1.002, 8.905, 18.779], [2.218, 9.153, 22.443], [3.314, 0.999, 16.863], [8.761, 0.407, 22.806], [8.759, 7.404, 22.817], [7.467, 9.152, 22.44], [10.108, 7.361, 19.3], [10.135, 0.404, 21.339], [6.319, 3.903, 22.865], [3.469, 5.653, 20.857], [7.469, 2.155, 22.436], [3.509, 7.403, 22.812], [4.885, 0.405, 21.341], [6.322, 0.406, 22.865], [1.069, 3.902, 22.871], [2.98, 5.671, 18.71], [7.467, 5.653, 22.442], [0.875, 3.8, 15.289], [8.378, 6.008, 15.873], [1.072, 0.405, 22.866], [1.069, 7.406, 22.875], [6.319, 7.405, 22.868], [2.388, 1.327, 15.188], [5.074, 0.481, 19.149], [2.053, 0.086, 18.264], [4.881, 3.904, 21.34], [8.721, 9.15, 20.857], [4.651, 4.137, 19.194], [2.396, 7.538, 18.624], [0.747, 2.156, 21.052], [4.882, 7.402, 21.342], [5.144, 4.109, 14.895], [6.139, 5.496, 18.359], [7.37, 9.329, 17.963], [10.242, 3.66, 19.203], [2.566, 4.568, 12.349], [1.072, 0.359, 12.965], [5.986, 3.086, 15.872], [9.065, 6.249, 19.291], [0.959, 3.446, 10.74], [5.359, 6.414, 12.976], [1.17, 8.492, 14.767], [2.537, 2.542, 17.906], [6.419, 6.506, 16.36], [2.442, 7.606, 14.812], [0.011, 8.014, 15.835], [7.042, 8.413, 13.739], [0.526, 9.523, 13.777], [9.994, 2.98, 15.74], [4.572, 3.293, 13.743], [1.135, 3.749, 12.185], [5.933, 2.765, 11.383], [4.218, 6.332, 11.636], [10.415, 9.097, 17.114], [4.604, 9.348, 15.042], [3.094, 3.518, 13.466], [0.025, 6.347, 15.97], [1.568, 5.003, 17.556], [8.246, 5.78, 18.098]]}, "structure_after_r2SCAN": {"cell_angstrom": [10.5, 10.5, 28.0], "elements": "Si Si O O Si O O Si O Si Si Si O O O O Si Si O O O O Si O O O O O Si O Si O O O O O Si O Si O Si O O O O O O O O O Si O Si Si Si Si O Si O O O O O Si Si O O O O O O Si O Hf O Hf O O O O O O O O O Hf O Hf Hf O O O O O O Hf Hf O Hf Hf O O O O O O Hf Hf O Hf Hf Hf O O Hf O Hf O O Hf O Hf O O Hf Hf O Hf O O O O O O Hf O O O O Hf O Hf O O Be O Be Be Be O O O O Be Be O Be Be Be O Be Be O Be O O O O", "tags": "011000010001101000101101010110100101011010111000000101110001111011010101222121111121211212211212111121122221112122212222222212112221112211221111111111111111111111111111", "positions_angstrom": [[4.136, 7.156, 6.324], [8.078, 1.61, 14.299], [7.311, 3.167, 11.027], [8.192, 3.64, 8.642], [0.783, 10.255, 5.976], [3.46, 0.611, 9.008], [5.888, 6.121, 8.543], [6.847, 7.078, 12.87], [10.328, 5.417, 7.921], [1.398, 2.364, 6.47], [1.23, 7.497, 5.895], [8.298, 9.262, 14.204], [9.596, 2.26, 14.245], [1.045, 3.868, 6.046], [4.653, 2.525, 10.28], [9.166, 0.664, 8.841], [3.33, 0.616, 7.401], [4.938, 7.411, 8.94], [7.695, 6.069, 13.81], [4.761, 0.127, 6.862], [4.981, 10.554, 13.94], [9.485, 9.546, 13.212], [5.347, 4.935, 7.521], [3.04, 0.691, 11.497], [4.253, 4.158, 8.43], [8.209, 10.66, 15.208], [7.31, 9.97, 7.077], [1.357, 6.612, 9.88], [1.601, 10.466, 11.47], [4.71, 5.647, 6.205], [8.546, 3.679, 10.192], [0.608, 2.029, 7.851], [0.932, 1.259, 5.341], [0.851, 0.529, 10.155], [3.703, 7.352, 7.883], [3.87, 4.782, 11.144], [5.804, 9.42, 7.145], [5.513, 0.36, 11.204], [9.064, 6.703, 10.906], [8.168, 1.87, 6.696], [10.472, 1.485, 9.232], [9.794, 10.191, 6.572], [7.054, 2.532, 15.018], [7.403, 0.904, 12.972], [2.478, 6.406, 12.25], [0.265, 6.257, 5.452], [1.03, 7.616, 7.525], [5.348, 8.243, 6.077], [2.071, 10.156, 6.994], [5.714, 8.797, 8.649], [7.937, 3.423, 7.069], [10.023, 2.782, 10.199], [8.584, 0.428, 7.319], [4.198, 0.93, 10.421], [3.628, 3.822, 9.866], [1.363, 7.228, 11.405], [6.418, 3.913, 6.892], [10.377, 4.962, 6.359], [2.784, 7.264, 5.467], [4.434, 7.344, 10.434], [1.653, 8.848, 11.458], [9.092, 5.096, 10.684], [7.61, 7.158, 11.421], [0.256, 6.779, 8.69], [5.767, 0.815, 12.808], [10.314, 7.032, 11.904], [2.973, 2.084, 6.771], [9.432, 7.368, 9.439], [0.846, 8.879, 5.125], [2.109, 3.359, 9.754], [8.918, 4.305, 6.114], [1.132, 5.474, 15.834], [3.354, 0.687, 22.588], [9.974, 7.685, 21.125], [5.84, 2.435, 20.825], [8.439, 3.696, 17.866], [5.837, 5.934, 20.832], [5.106, 7.557, 18.936], [2.371, 6.213, 15.054], [6.431, 4.13, 16.96], [3.84, 8.152, 14.684], [4.404, 9.906, 16.523], [0.588, 9.433, 20.832], [6.998, 4.155, 19.238], [0.586, 5.936, 20.838], [4.627, 6.247, 15.092], [9.946, 2.198, 16.932], [2.061, 2.436, 22.217], [5.693, 2.665, 18.452], [8.602, 4.184, 22.593], [8.563, 2.44, 20.629], [8.915, 4.346, 16.005], [10.014, 0.528, 18.979], [3.316, 2.442, 20.633], [5.327, 2.427, 12.729], [9.973, 4.185, 21.122], [0.783, 2.238, 18.511], [4.171, 5.937, 17.04], [1.314, 2.564, 13.736], [8.742, 0.255, 17.357], [5.838, 9.434, 20.829], [8.777, 8.2, 15.33], [7.526, 1.838, 17.951], [3.314, 9.433, 20.636], [3.352, 4.184, 22.591], [8.56, 5.934, 20.636], [2.06, 5.934, 22.221], [5.375, 9.445, 18.206], [4.908, 2.279, 16.618], [0.874, 9.166, 18.578], [2.059, 9.433, 22.22], [3.217, 1.232, 16.744], [8.602, 0.688, 22.583], [8.601, 7.685, 22.595], [7.309, 9.433, 22.217], [9.962, 7.632, 19.08], [9.977, 0.685, 21.116], [6.161, 4.184, 22.642], [3.311, 5.934, 20.635], [7.31, 2.436, 22.213], [3.351, 7.684, 22.59], [4.726, 0.686, 21.118], [6.163, 0.687, 22.642], [0.911, 4.183, 22.648], [2.876, 5.947, 18.498], [7.308, 5.934, 22.22], [0.772, 4.008, 15.143], [8.277, 6.234, 15.693], [0.914, 0.686, 22.643], [0.911, 7.687, 22.652], [6.16, 7.685, 22.645], [2.261, 1.487, 15.086], [4.909, 0.755, 18.942], [1.914, 0.361, 18.115], [4.723, 4.184, 21.117], [8.563, 9.431, 20.634], [4.527, 4.403, 18.988], [2.264, 7.808, 18.369], [0.589, 2.437, 20.829], [4.723, 7.683, 21.119], [5.058, 4.307, 14.719], [6.022, 5.75, 18.164], [7.232, 9.569, 17.762], [10.107, 3.936, 18.994], [2.485, 4.678, 12.289], [0.999, 0.507, 12.875], [5.893, 3.309, 15.704], [8.94, 6.503, 19.08], [0.915, 3.537, 10.67], [5.292, 6.57, 12.866], [1.065, 8.67, 14.622], [2.421, 2.799, 17.724], [6.306, 6.734, 16.143], [2.336, 7.789, 14.673], [-0.102, 8.226, 15.679], [6.963, 8.6, 13.534], [0.422, 9.692, 13.646], [9.886, 3.213, 15.57], [4.482, 3.418, 13.633], [1.053, 3.923, 12.089], [5.886, 2.887, 11.336], [4.163, 6.402, 11.601], [10.299, 9.352, 16.914], [4.475, 9.532, 14.953], [3.006, 3.607, 13.369], [-0.088, 6.56, 15.804], [1.452, 5.243, 17.395], [8.127, 6.033, 17.892]]}, "run_times": ["melt and quench of 2 cells with the learned potential PET-MAD, 64 runs (168 atoms): 2,757 to 4,748 s each on 4 vCPUs (AMD EPYC, Intel Xeon).", "r²SCAN relaxation, 128 runs (168 atoms): 110 to 756 s each on 16 vCPUs (AMD EPYC, Intel Xeon).", "HSE06 single point, 4 runs (168 atoms): 396 to 638 s each on 16 vCPUs (AMD EPYC, Intel Xeon)."]}